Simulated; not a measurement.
{"formula": "TlPu3F10", "space_group": "C2/m", "property": "magnetic ground state among collinear orders", "method": {"name": "r²SCAN", "program": "dft", "known_error": "On compounds of Ce, Yb and the actinides in our tests, it told rightly whether a magnet has a net moment or is an antiferromagnet in 29 of 41, and gave moments to 30 of 43 that have no magnetic order."}, "notes": ["The moments are spins alone, and a site's is that within a sphere whose radius is about 0.4 of its atom's shortest bond.", "A label such as Pu2 counts that element's sites, in the structure's order.", "The values with spin–orbit coupling rest on a further run, with no atom moved and the spins started along c. All the others leave it out. A small change in an actinide's spin doesn't show that the coupling matters little.", "A partly filled 5f shell has several states in r²SCAN, and a calculation can end in one that is up to 0.1 eV per atom above the lowest, with another gap and another ranking of the magnetic orders. An order of the 5f electrons can distort a crystal far more here than it really does: in our tests it strained a cubic one by 3.5%.", "The moments on plutonium are the spins alone, without the orbital moment, which opposes the spin and is usually as large or larger. The real moments on plutonium, and their order, may be quite different, or they may vanish. With five 5f electrons plutonium's real moment is about 1 μB at most, and with six it is zero, so a larger spin here doesn't mean a larger real moment.", "r²SCAN puts the filled 5f levels of plutonium too high and the empty ones too low, so the real gap may be much wider than r²SCAN's, as it was by 1.5 to 2 eV in our tests of three dioxides.", "With spin–orbit coupling a gap in r²SCAN is usually too narrow, so it needn't be nearer the real one than the gap without."], "caution": "Some of these results are doubtful; see the notes after them.", "structure": {"cell": {"a": 14.84, "b": 8.568, "c": 8.587, "beta": 125.17}, "sites": [["Tl", "4i", 0.2464, 0, 0.2509], ["Pu", "4i", 0.239, 0, 0.7221], ["Pu", "8j", 0.0094, 0.2407, 0.7499], ["F", "4g", 0, 0.1692, 0], ["F", "4i", 0.1077, 0, 0.3786], ["F", "4i", 0.1134, 0, 0.8392], ["F", "4i", 0.494, 0, 0.6644], ["F", "8j", 0.1116, 0.2239, 0.6081], ["F", "8j", 0.1646, 0.3262, 0.3298], ["F", "8j", 0.1709, 0.338, 0.0075]], "relaxed_in": "r²SCAN", "starting_structure": "a calculated one from the Alexandria database"}, "values": {"magnetic_order": "ferromagnetic", "kind_of_order_is_decided_in_this_method": false, "net_moment_μB_per_formula_unit": 15.0, "magnetisation_T": 0.78, "site_moments_μB": {"Pu2": 4.38, "Pu1": 4.38}, "with_spin_orbit": {"sizes_of_spin_moments_μB": {"Pu": 4.22}, "net_spin_moment_μB_per_formula_unit": 14.55}, "without_it_on_the_same_k_points": {"sizes_of_spin_moments_μB": {"Pu": 4.38}, "net_spin_moment_μB_per_formula_unit": 15.0}, "list_of_orders_from_another_structure_or_filling": [{"order": "spins opposed in half of the Pu–Pu pairs at 4.10 Å, half at 4.50 Å and 1/3 at 6.09 Å", "energy_meV_per_magnetic_atom": -89}, {"order": "spins opposed in half of the Pu–Pu pairs at 4.10 Å, none at 4.50 Å and half at 6.09 Å", "energy_meV_per_magnetic_atom": -85}, {"order": "spins opposed in 2/3 of the Pu–Pu pairs at 4.10 Å, half at 4.50 Å and half at 6.09 Å", "energy_meV_per_magnetic_atom": -83}, {"order": "spins opposed in half of the Pu–Pu pairs at 4.10 Å, half at 4.50 Å and all at 6.09 Å", "energy_meV_per_magnetic_atom": -83}, {"order": "parallel spins", "energy_meV_per_magnetic_atom": 0}]}, "ground_state": {"method": "r²SCAN", "program": "dft", "energy_above_hull_meV_per_atom": 58}, "notes_on_the_results": {"notes": ["By their coarse meshes of k-points, the list's energies can be several meV off.", "The crystal's relaxation began in space group Fm-3m with 28 atoms in the primitive cell, and didn't keep that symmetry.", "The magnetic order is undecided, since the lowest states are too close to rank with confidence. One of them has opposed spins and no net moment, and the values are for another. The pairs that F bridges at over 140° are Pu–F–Pu at 4.44 Å (148°) and 4.47 Å (148 to 149°).", "This is the lowest state found from 13 collinear starts. The list's distances and energies, per Pu, are from rougher runs with fewer k-points, on the structure to which parallel spins first relaxed. With the full k-points, the best other state lies 0.8 meV per Pu higher. The gap depends on the order: in r²SCAN and on the same k-points, another state, with opposed spins and no net moment, has a gap that is 0.08 eV wider. Relaxing the crystal in its magnetic order failed or led to another order, so its structure is not its own minimum. The list leaves out further states, from −83 up.", "Parallel spins gain 131 meV per Pu by a distortion that changes the crystal's symmetry, to which an opposed order led, and the comparison allows for that. Much of that gain may come from another filling of the f orbitals, and not from the atoms' moves.", "The list is from before parallel spins gained 131 meV per Pu, so its differences hold much of that gain, and aren't couplings of the spins.", "The ground state's band edges weren't searched for again with spin–orbit coupling, so its gap with that may be too wide."]}}